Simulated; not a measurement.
{"formula": "Ce3Au2Sb3", "space_group": "P6_3/mmc", "property": "Bader charges", "method": {"name": "r²SCAN+rVV10, with Bader's analysis of the density", "program": "our DFT code", "known_error": "In our tests on over 100 crystals, our DFT code's and VASP's mean charges of an element differed by 0.01 e in the median, and by about 0.3 e at most, in perchlorates, where our DFT code's match a calculation with all the electrons."}, "notes": ["Sites are numbered by element in the order of the structure's list, and are given only where an element's atoms differ by 0.05 e or more.", "A Bader charge is not an oxidation state: in a salt it's usually smaller, and in an alloy it also counts how the atoms share the space.", "Our own script averages the atoms' charges, and gives any maximum of the density on a bond between two like atoms of a non-metal or metalloid to those atoms.", "Electrons between the atoms, as in an electride, count as an atom's unless the density has a maximum there.", "The values leave out spin–orbit coupling.", "The remaining notes are on the crystal's structure and ground state.", "r²SCAN leaves the 4f electron of trivalent Ce at the Fermi level, which can make an insulator a metal. A partly filled 4f shell has several states in r²SCAN, and a calculation can end in one that is up to 0.1 eV per atom above the lowest.", "r²SCAN+rVV10 can give a metal moments that are too large, or that the real one lacks, and can choose the wrong order."], "caution": "The crystal's structure or ground state is in some doubt; see the notes after the results.", "structure": {"cell": {"a": 4.618, "c": 24.166}, "sites": [["Ce", "2c", "1/3", "2/3", 0.25], ["Ce", "4f", "1/3", "2/3", 0.0759], ["Au", "4e", 0, 0, 0.1884], ["Sb", "2a", 0, 0, 0], ["Sb", "4f", "1/3", "2/3", 0.6535]], "relaxed_in": "r²SCAN+rVV10", "starting_structure": "a calculated one from the Materials Project"}, "values": {"mean_charges_e": {"Ce": 1.57, "Au": -0.93, "Sb": -0.94}, "charges_of_unlike_sites_e": {"Ce1": 1.62, "Ce2": 1.54, "Sb1": -1.58, "Sb2": -0.63}, "mean_basin_volumes_Å3": {"Ce": 22.5, "Au": 25.2, "Sb": 35.1}}, "ground_state": {"method": "r²SCAN+rVV10", "program": "our DFT code", "energy_above_hull_meV_per_atom": 6, "magnetic_order": "antiferromagnetic", "kind_of_order_is_decided_in_this_method": false}, "notes_on_the_results": {"notes": ["The remaining notes are on the crystal's structure and ground state.", "The magnetic order is undecided, since the lowest states are too close to rank with confidence.", "An earlier run with moments ended about 43 meV per atom below the ground state that is given, in a state of the electrons that the final runs didn't find again. So the crystal's energy is probably too high by about that, and the differences between its magnetic orders are in doubt.", "The ground state leaves out spin–orbit coupling, which would change its few states at the Fermi level.", "A further run with spin–orbit coupling ended with markedly other moments than the ground state's, which may or may not be the coupling's doing."]}, "run_times": {"this_property": ["Our DFT code, r²SCAN+rVV10 single point with Bader charges (32 atoms, 120 k-points, spin-polarised): 9.7 min on 16 vCPUs (AMD EPYC)."]}}